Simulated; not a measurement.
{"formula": "SrTa2V2O11", "space_group": "Cm", "property": "surface energy and band edges", "of": {"face": "(2 0 -3)", "terminations": ["O, with O at 0.68 Å and O at 1.30 Å beneath it as cut", "O, with 2 O at 0.77 Å and V at 1.04 Å beneath it as cut"]}, "method": {"name": "r²SCAN on a slab", "program": "dft"}, "notes": ["The cut isn't flat, but goes round some atoms.", "The cut breaks 7.5 Sr–O (2.62 to 2.94 Å) and 3.8 Ta–O (1.90 to 2.06 Å) bonds per nm², for the two new faces together.", "The slab's two sides differ, so its energy and stress are their means, and any pair of numbers is in the order of the terminations.", "The slab is bare and stoichiometric. A learned potential (PET-OMat) chose its cut.", "The values leave out spin–orbit coupling.", "The remaining notes are on the crystal's structure and ground state.", "In our tests on thirteen oxides of pentavalent V, the gap in r²SCAN was from 13% narrower than the measured one to 30% wider, and more often wider."], "caution": "Some of these results are doubtful; see the notes after them.", "structure": {"cell": {"a": 9.527, "b": 5.549, "c": 9.514, "beta": 109.22}, "sites": [["Sr", "2a", 0, 0, 0], ["Ta", "2a", 0.0859, 0, 0.3893], ["Ta", "2a", 0.8267, 0, 0.6119], ["V", "2a", 0.3656, 0, 0.1852], ["V", "2a", 0.5732, 0, 0.8155], ["O", "2a", 0.2314, 0, 0.2703], ["O", "2a", 0.2725, 0, 1.0067], ["O", "2a", 0.5995, 0, -0.0059], ["O", "2a", 0.746, 0, 0.7883], ["O", "2a", 0.9286, 0, 0.4703], ["O", "4b", 0.1931, 0.2504, 0.5156], ["O", "4b", 0.4743, 0.2596, 0.2268], ["O", "4b", 0.4739, 0.2594, 0.7453]], "relaxed_in": "r²SCAN", "starting_structure": "a calculated one from the Open Quantum Materials Database", "slab": {"atoms": 96, "thickness_A": 17.9, "surface_cell": {"a": 5.55, "b": 14.59, "gamma": 79.0}}}, "values": {"mean_surface_energy_J_per_m2": null, "ionisation_energy_eV": null, "electron_affinity_eV": null}, "ground_state": {"method": "r²SCAN", "program": "dft", "energy_above_hull_meV_per_atom": 0, "magnetic_order": "none"}, "notes_on_the_results": {"notes": ["As cut, the slab has an electric field inside, from a polar cut or from charge that passes between its sides, and it wasn't relaxed. Another termination of this face needn't have one. Such a field tilts a slab's levels, and makes its energy depend on its thickness. So its figures are unreliable, and none is given as a value."], "on_the_method": {"known_error": "None applies, since it gives no value."}}, "run_times": {"this_property": ["The learned potential PET-OMat, first guess at the structure, which DFT may not use (16 atoms): 11 s on 4 vCPUs (AMD EPYC).", "The learned potential PET-OMat, screening and relaxations of candidate slabs, 4 runs (at most 128 atoms): from 4.5 min (1 face) to 24 min (13 faces) on 16 vCPUs (AMD EPYC), summing to 44 min.", "r²SCAN single point, 16 runs: from 14 s (32 atoms, 36 k-points) to 6.5 min (96 atoms, 40 k-points, cell with vacuum) on 16 vCPUs (AMD EPYC), summing to 31 min.", "r²SCAN single point, 3 runs (16 atoms): from 24 s (64 k-points) to 27 s (72 k-points) on 4 vCPUs (AMD EPYC), summing to 76 s.", "r²SCAN relaxation in a fixed cell, 4 runs (6 k-points, cell with vacuum): from 31 s (48 atoms, 8 steps) to 1.8 min (80 atoms, 13 steps) on 16 vCPUs (AMD EPYC), summing to 4.4 min.", "r²SCAN single point with band energies, 2 runs (12 k-points, bands at 22 k-points, cell with vacuum): 2.2 min (80 atoms) and 2.5 min (96 atoms) on 16 vCPUs (AMD EPYC).", "r²SCAN single point with band energies, 2 runs (16 atoms, bands at 1 k-point): 12 s (24 k-points) and 14 s (32 k-points) on 4 vCPUs (AMD EPYC).", "HSE06 single point with band energies (16 atoms, 24 k-points, bands at 1 k-point): 32 s on 16 vCPUs (AMD EPYC).", "HSE06 single point (64 atoms, 6 k-points, cell with vacuum): 27 min on 16 vCPUs (AMD EPYC).", "Together these used 30 vCPU-hours.", "These runs were for 4 cuts of its faces together."]}}